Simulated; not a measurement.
{"formula": "BeB2H6", "space_group": "Ibam", "property": "refractive index and optical absorption", "method": {"name": "r²SCAN+rVV10 by independent particles, moved to HSE06's gap, without excitons, local fields, phonons or spin–orbit coupling", "program": "dft", "known_error": "In our tests on 54 crystals with direct gaps over 1.2 eV, it missed the refractive index measured below the gap by 3% on average, while Abbe numbers were about a quarter too high, and absorption near the edge was often only half the measured."}, "notes": ["Local fields would lower the index and the absorption most for light polarised perpendicular to its chains.", "The onsets share the error of HSE06's gap. In our tests on 19 crystals other than halides to which it gave over 6 eV, HSE06 missed the measured gap, mostly an edge of absorption, by 0.65 eV on average, and was usually too narrow.", "Coordinates of k are in the reciprocal axes of the conventional cell.", "The remaining notes are on the crystal's structure and ground state.", "The gap in r²SCAN+rVV10 is typically 20 to 30% too narrow, by our tests."], "caution": "The crystal's structure or ground state is in some doubt; see the notes after the results.", "structure": {"cell": {"a": 4.299, "b": 10.47, "c": 6.68}, "sites": [["Be", "4a", 0, 0, 0.25], ["B", "8j", 0.0873, 0.0792, 0], ["H", "8j", 0.096, 0.834, 0], ["H", "16k", 0.2308, 0.4099, 0.3586]], "relaxed_in": "r²SCAN+rVV10", "starting_structure": "a calculated one from the Alexandria database"}, "values": {"refractive_index_at_long_wavelengths": 1.69, "electronic_permittivity": 2.84, "refractive_index_at_589_nm": 1.71, "refractive_index_at_589_nm_by_polarisation": {"along a": 1.64, "along b": 1.69, "along c": 1.79}, "birefringence_at_long_wavelengths": 0.14, "birefringence_at_589_nm": 0.152, "abbe_number": 42, "onset_of_direct_absorption_at_1_per_μm_eV": 6.58, "onset_above_band_gap_eV": 0.07, "onset_of_direct_absorption_at_10_per_μm_eV": 6.93, "direct_absorption_at_589_nm_per_μm": 0, "efficiency_of_an_ideal_solar_cell_0.5_μm_thick_by_direct_absorption_percent": 0.0}, "ground_state": {"method": "r²SCAN+rVV10", "program": "dft", "energy_above_hull_meV_per_atom": 41, "magnetic_order": "none"}, "notes_on_the_results": {"notes": ["Every transition is moved up by 0.84 eV, which makes the least direct gap 6.57 eV, as in HSE06. The band gap in HSE06 is 6.51 eV, and without phonons nothing is absorbed between the two.", "The transition across r²SCAN+rVV10's least direct gap, at the zone-boundary point k = (0.5, 0.5, 0), is allowed: its Kane energy 2|p|²/m is 1.69 eV, as a mean over polarisations (0.00 along a, 0.00 along b and 5.1 along c).", "Some polarisation reaches 1 per μm at 6.57 eV, and at 6.98 eV all of them do, a spread of 0.41 eV. By axis, it is first reached at 6.98 eV along a, 6.87 eV along b and 6.57 eV along c.", "Up to 14 eV, the mean ε₂, smoothed by 0.1 eV, has peaks of 5.7 at 8.4 eV and 5.2 at 10.8 eV.", "The remaining notes are on the crystal's structure and ground state.", "The crystal's relaxation moved far from the starting structure.", "The crystal's relaxation began in space group C2/c with 18 atoms in the primitive cell, and ended within 0.03 Å of the higher symmetry of space group Ibam."]}, "run_times": {"this_property": ["HSE06 single point with band energies (18 atoms, 45 k-points, bands at 8 k-points): 8 s on 16 vCPUs (AMD EPYC).", "r²SCAN+rVV10 single point with independent-particle optics (18 atoms, 128 k-points, 57 bands, k·p interpolation between the k-points): 26 s on 4 vCPUs (AMD EPYC).", "r²SCAN+rVV10 single point with independent-particle optics (18 atoms, 128 k-points, 1 k-point for the optics, 30 empty bands): 12 s on 4 vCPUs (AMD EPYC).", "Together these used 4.7 vCPU-minutes."]}}